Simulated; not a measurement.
{"formula": "Pt5Al2Si", "space_group": "Pbam", "property": "relaxed structure and formation energy", "method": {"name": "r²SCAN", "program": "our DFT code", "known_error": "On alloys and other crystals with few anions or none in our tests, it missed measured formation enthalpies by 0.05 eV per atom and volumes by 1.5% on average. Its competing phases and elements may have used any of our builds. Put on one zero, their energies agreed within 0.13 meV per atom in nine of ten, but about one magnetic run in fifty ended in another state."}, "notes": ["A learned potential took the relaxation's first steps, and DFT finished it. No distortion of lower symmetry was looked for, except any that an order of spins or orbitals brings, so the crystal may be unstable against one.", "The values with spin–orbit coupling rest on a further run, with no atom moved. All the others leave it out. In our tests on six compounds, our DFT code and VASP differed by 0.01 eV per atom on average in the coupling's effect on the formation energy.", "The hull is built from a list of measured and predicted phases of these elements, in the same method. Most of those were relaxed by a learned potential and then loosely by DFT, which in a few left the potential's cell as it was.", "In our tests the cohesive energies of 22 transition metals missed by 0.4 eV per atom on average, and a compound carries its elements' errors in proportion.", "The states at the Fermi level are averaged over about 0.1 eV.", "A label such as Pt1 counts that element's sites, in the structure's order.", "The formation energy is relative to fcc Pt, fcc Al and diamond Si.", "Our list of phases has no other structure of this formula, so none was compared."], "structure": {"cell": {"a": 5.465, "b": 10.671, "c": 3.981}, "sites": [["Pt", "2a", 0, 0, 0], ["Pt", "4g", 0.0791, 0.2783, 0], ["Pt", "4h", 0.1936, 0.5964, 0.5], ["Al", "4h", 0.1519, 0.8504, 0.5], ["Si", "2c", 0, 0.5, 0]], "relaxed_in": "r²SCAN", "before_relaxation": {"source": "a calculated one from the Alexandria database", "space_group": "Pbam", "cell": {"a": 5.497, "b": 10.783, "c": 4.001}, "sites": [["Pt", "2a", 0, 0, 0], ["Pt", "4g", 0.0806, 0.2781, 0], ["Pt", "4h", 0.1932, 0.597, 0.5], ["Al", "4h", 0.1521, 0.8507, 0.5], ["Si", "2c", 0, 0.5, 0]]}}, "values": {"formation_energy_eV_per_atom": -0.823, "energy_above_hull_meV_per_atom": 100, "cohesive_energy_eV_per_atom": 5.85, "band_gap_eV": 0.0, "states_at_fermi_level_per_eV_per_atom": 0.37, "unenhanced_sommerfeld_coefficient_mJ_per_K2_per_mol_of_atoms": 0.86, "density_g_per_cm3": 15.13, "volume_Å3_per_atom": 14.51, "magnetic_order": "none", "formation_energy_with_spin_orbit_eV_per_atom": -0.784, "band_gap_with_spin_orbit_eV": 0.0, "states_at_fermi_level_with_spin_orbit_per_eV_per_atom": 0.39, "dimensions_of_bonding": 3, "is_polar": false, "nearest_neighbours_Å": {"Pt–Si": 2.4, "Pt–Al": 2.57}, "neighbours": {"Pt1": "4 Al at 2.68 Å, 2 Si at 2.73 Å and 6 Pt (4 at 2.80 and 2 at 3.00 Å)", "Pt2": "1 Si at 2.40 Å, 4 Al (2 at 2.59 and 2 at 2.73 Å) and 7 Pt at 2.80 to 3.05 Å", "Pt3": "2 Si at 2.48 Å, 4 Al at 2.57 to 3.01 Å and 7 Pt at 2.80 to 3.05 Å", "Al": "10 Pt at 2.57 to 3.01 Å", "Si": "8 Pt (2 at 2.40, 4 at 2.48 and 2 at 2.73 Å) [cube]"}, "shortest_distances_of_other_pairs_Å": {"Al–Si": 3.18, "Al–Al": 3.47, "Si–Si": 3.98}, "lowest_mixture_of_other_formulas": [{"formula": "Pt4AlSi", "space_group": "P4/mmm", "share_of_atoms": 0.75, "formation_energy_eV_per_atom": -0.861, "structure_is_by_analogy": true}, {"formula": "PtAl", "space_group": "P2_13", "share_of_atoms": 0.25, "formation_energy_eV_per_atom": -1.11, "structure_is_from": "the Materials Project"}], "energy_above_that_mixture_meV_per_atom": 100}, "notes_on_the_results": {"notes": ["No lower state came from starting with parallel spins."]}, "run_times": {"relaxation_and_ground_state": ["The learned potential PET-MAD, first guess at the structure, which DFT may not use (16 atoms): 12 s on 4 vCPUs (Intel Xeon).", "Our DFT code, r²SCAN single point, 2 runs (16 atoms): 17 s (140 k-points, light settings) and 26 s (40 k-points, spin-polarised) on 4 vCPUs (Intel Xeon).", "Our DFT code, r²SCAN single point, 3 runs (16 atoms): from 5 s (378 k-points) to 11 s (140 k-points, spin-polarised, light settings) on 16 vCPUs, summing to 23 s.", "Our DFT code, r²SCAN relaxation (16 atoms, 180 k-points, 7 steps): 20 s on 16 vCPUs (Intel Xeon).", "Our DFT code, r²SCAN single point with band energies (16 atoms, 192 k-points, bands at 183 k-points): 21 s on 16 vCPUs (Intel Xeon).", "Our DFT code, r²SCAN single point with density of states (16 atoms, 108 k-points, 864-point k-mesh for the density of states): 7 s on 16 vCPUs (AMD EPYC).", "Our DFT code, r²SCAN+SOC single point with density of states (16 atoms, 108 k-points, 864-point k-mesh for the density of states): 38 s on 16 vCPUs (AMD EPYC).", "Together these used 33 vCPU-minutes."]}}